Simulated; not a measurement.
{"formula": "Cu2CdSiS4", "space_group": "Pmn2_1", "property": "relaxed structure and ground state", "method": {"name": "LAK", "program": "VASP 6.6.1", "in_general": "The crystal is relaxed with density functional theory in VASP, a plane-wave PAW code, using LAK, a meta-GGA functional, with spin. DFT starts from a learned potential's guess (PET-MAD or PET-OMat) where that lies near the starting structure, and from the starting structure too where the guess goes far. A few collinear magnetic orders are tried wherever a moment survives, and the relaxation keeps the starting symmetry unless such an order lowers it. All this is at 0 K, for perfectly ordered crystals, without zero-point energy, spin–orbit coupling, a Hubbard U or long-range dispersion forces. VASP gives the energies, forces and stresses, and our own optimiser moves the atoms and the cell, with the stress corrected for the finite cutoff."}, "values": {"volume_Å3_per_atom": 20.04, "density_g_per_cm3": 4.1, "formation_energy_eV_per_atom": -0.694, "band_gap_eV": 1.47, "least_direct_gap_eV": 1.47, "magnetic_order": "none"}, "structure": {"cell": {"a": 7.726, "b": 6.555, "c": 6.333}, "sites": [["Cu", "4b", 0.2506, 0.1709, 0], ["Cd", "2a", 0, 0.3471, 0.4984], ["Si", "2a", 0, 0.6796, 0.994], ["S", "2a", 0, 0.363, 0.9058], ["S", "2a", 0, 0.7061, 0.3319], ["S", "4b", 0.2213, 0.8361, 0.8681]], "relaxed_in": "LAK", "starting_structure": "a calculated one from the Materials Project", "before_relaxation": {"space_group": "Pmn2_1", "cell": {"a": 7.661, "b": 6.495, "c": 6.284}, "sites": [["Cu", "4b", 0.2482, 0.1756, 0], ["Cd", "2a", 0, 0.349, 0.497], ["Si", "2a", 0, 0.6812, 0.993], ["S", "2a", 0, 0.3594, 0.9047], ["S", "2a", 0, 0.7099, 0.3356], ["S", "4b", 0.2239, 0.8411, 0.8655]]}}, "notes_on_the_results": {"notes": ["Relaxed Cu₂CdSiS₄: space group Pmn2_1, 16 atoms in the primitive cell, 20.04 Å³ per atom, 4.10 g/cm³", "Neighbours: Cu has 4 S (2 at 2.34, 1 at 2.36 and 1 at 2.39 Å) [CuS₄ tetrahedron, angles 104 to 113°]. Cd has 4 S (2 at 2.58 and 2 at 2.60 Å) [CdS₄ tetrahedron]. Si has 4 S at 2.15 Å [SiS₄ tetrahedron]. S1 has 1 Si at 2.15 Å, 2 Cu at 2.39 Å and 1 Cd at 2.58 Å. S2 has 1 Si at 2.15 Å, 2 Cu at 2.34 Å and 1 Cd at 2.58 Å. S3 has 1 Si at 2.15 Å, 2 Cu at 2.34 and 2.36 Å and 1 Cd at 2.60 Å. The shortest Cu–Cd distance is 3.70 Å, Cu–Si 3.76 Å, Cd–Si 3.82 Å and Cu–Cu 3.85 Å.", "Formation energy: −0.694 eV per atom, from fcc Cu (space group Fm-3m), hcp Cd (space group P6_3/mmc), Si (space group Fd-3m) and orthorhombic S₈ (space group Fddd).", "Magnetism: no moments survive from a start with parallel spins.", "Band gap (LAK): 1.47 eV, direct, at Γ."]}, "run_times": {"this_calculation": ["VASP, LAK single point, 2 runs (16 atoms): 3.5 min (3×3×3 k-mesh, spin-polarised, light settings) and 4.1 min (72 k-points) on 4 vCPUs (Intel Xeon).", "The learned potential PET-OMat, finite-difference Hessian to precondition DFT's relaxation (16 atoms): 9 s on 4 vCPUs (Intel Xeon).", "VASP, LAK relaxation (16 atoms, 3×3×3 k-mesh, 10 steps): 10 min on 16 vCPUs (Intel Xeon).", "VASP, LAK single point with band energies (16 atoms, 36 k-points, bands at 59 k-points): 5.3 min on 16 vCPUs (AMD EPYC).", "Together these used 4.7 vCPU-hours."]}}